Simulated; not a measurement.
{"formula": "PrInO3", "space_group": "Pnma", "property": "point defect", "of": {"defect": "interstitial In"}, "method": {"name": "r²SCAN supercell at one k-point, searched from several starting structures in PBEsol, relaxed in VASP, given its energies by single points in our DFT code, corrected for its size, and set against HSE06's band edges", "program": "VASP 6.6.1 for the supercells' structures, with our DFT code for their energies, our DFT code for the band edges and the permittivity, and pydefect 0.10.1 for the correction", "known_error": "This sort of defect wasn't checked systematically, but donors' levels deeper than 0.1 eV were 0.4 eV from measured ones on average, and anion vacancies' 0.6 eV; formation energies were 0.5 eV off for Schottky and Frenkel pairs, nearly all in halides, and a like calculation of neutral oxygen vacancies was 0.8 eV off. All those tests but the oxygen vacancies' had VASP's energies for the supercells, and not our DFT code's. The cells weren't relaxed again in our DFT code, which would usually change the energies only slightly. A capture's relaxation and emission peak are more sensitive to that."}, "notes": ["Charges from +3 to +1 were calculated, in a supercell of 80 atoms whose images lie 11.4 Å apart. There, at one mean-value k-point, away from Γ, VASP relaxed eight defect structures with PBEsol, and then, with r²SCAN, the best at each charge that the defect held. A relaxation stops, often at its first step in the second functional, once it is predicted to gain under 4 meV more in the first or 8 meV in the second, and that gain is counted. One that runs out of steps may have up to 50 meV left. The size correction (after Kumagai and Oba) uses a static permittivity of 18 to 22 by axis.", "Aligned by the mean electrostatic potential, HSE06's valence-band top lies 0.67 eV below r²SCAN's, and its conduction-band bottom 0.14 eV above r²SCAN's, whose gap is 3.40 eV with the supercell's settings. The 4f electrons of Pr are held in the core, so any band edge, level or trapping that they would bring is left out. Unless it is said below, a deep level stays put while those edges move, so its depth changes by that edge's shift.", "The competing phases have Pr only as trivalent, so a real phase with another valence could raise the defect's least cost.", "The remaining notes are on the crystal's structure and ground state.", "Pr is calculated as trivalent, with its 4f electrons held in the core, so their moment and levels are left out. Its PAW file is pslibrary's, regenerated with an added f projector that was set by agreement with VASP.", "Pr's filled 4f level can really lie above the anions' bands, and narrow the gap greatly.", "The gap in r²SCAN is usually too narrow, unless a real 4f level lies inside it."], "caution": "Some of these results are doubtful; see the notes after them.", "structure": {"cell": {"a": 5.958, "b": 8.205, "c": 5.676}, "sites": [["Pr", "4c", 0.0606, 0.25, 0.4812], ["In", "4a", 0, 0, 0], ["O", "4c", 0.4526, 0.25, 0.6182], ["O", "8d", 0.1971, 0.5618, 0.6945]], "relaxed_in": "r²SCAN", "starting_structure": "a calculated one from the Materials Project"}, "values": {"host_band_gap_eV": 4.21, "stable_charges": [3, 1], "further_charges_may_be_stable": true, "transition_levels": [{"charges": "+3/+1", "above_valence_band_eV": 3.02, "below_conduction_band_eV": 1.19}], "formation_energy_with_fermi_level_at_valence_band_top_eV": {"+3": -3.07, "+2": 0.12, "+1": 2.97}, "formation_energy_with_fermi_level_in_mid_gap_eV": 3.24, "growth_for_these_energies": {"favours_the_defect": "most", "chemical_potentials_from_elements_at_0_K_eV": {"In": 0.0}, "in_equilibrium_with": ["elemental In"]}, "opposite_growth": {"chemical_potentials_from_elements_at_0_K_eV": {"In": -3.14}, "in_equilibrium_with": ["O₂ gas at 1000 K and 1 bar", "solid Pr₂O₃ from the Materials Project"], "adds_to_formation_energy_eV": 3.14}, "capture_of_a_carrier": {"charge_before": 1, "captures": "hole", "zero_phonon_line_eV": 2.84, "relaxation_energy_eV": 1.07, "mean_phonon_energy_meV": 46, "huang_rhys_factor": null, "classical_barrier_to_nonradiative_capture_eV": 0.73, "emission_peak_if_radiative_eV": 1.77, "emission_width_at_300_K_eV": 0.62}}, "ground_state": {"method": "r²SCAN", "program": "our DFT code", "energy_above_hull_meV_per_atom": 0, "magnetic_order_without_4f_moments": "none"}, "notes_on_the_results": {"notes": ["The formation energies and levels are from single points in our DFT code with r²SCAN, at the same k-point, on the structures that VASP relaxed: the perfect cell's and the defect's at charges of +3, +2 and +1. The elements' energies are our DFT code's too, as the chemical potentials are. The structures, the spins, the orbitals that decide which states count, the band masses and the relaxation that follows a capture are VASP's. So are r²SCAN's own gap and band edges above, and the energy by which the perfect crystal traps a carrier, which therefore compares only roughly with the energies here. Our DFT code holds the 4f electrons of Pr in the core too, with an f projector that was set by agreement with VASP.", "The level (+3/+1) takes more than one electron at once (negative U), and there the charge +2 lies 0.17 eV higher.", "At a charge of +3, it has 5 O at 1.99 to 2.25 Å. At a charge of +1, it has 5 O at 2.09 to 2.54 Å, and one In atom has moved 0.9 Å away from it.", "At a charge of +1 the defect can capture a hole from the valence-band top, which frees 2.84 eV. The atoms then move, by 7.6 amu^½ Å in mass-weighted distance, and give 1.07 eV to phonons, so the emission peaks at 1.77 eV. Of that relaxation, 0.33 eV is the correction for the cell's size, mostly for the ions' polarisation beyond it. The motion and its forces are only those within the cell. By the forces that set off that motion, the phonons' mean energy is 46 meV, and so the Huang–Rhys factor is 23. That makes the band 0.52 eV wide at half its height in the cold, and 0.62 eV at 300 K. The two states' parabolas cross 0.73 eV up, which is the classical barrier to capture without light. Any error in HSE06's gap passes into these energies. This capture is at the level (+2/+1), 2.84 eV above the valence-band top and 1.36 eV below the conduction-band bottom. That isn't among the levels above, since the state at a charge of +2 misses being stable by 0.17 eV where it comes nearest. In that state, with one unpaired electron and 78% of the atoms' spin on two In and four O, it has 5 O at 2.04 to 2.34 Å. Stiff modes rule the phonons' mean energy, and far softer ones the atoms' motion, so that Huang–Rhys factor can't be trusted. The hole is taken from its band's edge, though by this method it first traps itself in this crystal, by 0.27 eV, which would lower the zero-phonon line by as much. In our tests in GaN, this method's emission peaks were 0.15 to 0.9 eV too low.", "No run was made at a negative charge, since the search stops where PBEsol shows no level of the defect's own for more electrons, so such a state isn't ruled out. No search was made for a distortion that traps its electron on the host's atoms, and one so light is taken to stay free.", "No charge more negative than +1 was calculated. The defect may rearrange again to take more carriers, so which of those are stable isn't known.", "These numbers aren't settled, and are only for information. With the Fermi level at the valence-band top, the formation energy came out at 7.16 eV at a charge of 0. Counted from the valence-band top, the runs put the level (+1/0) at 4.19 eV.", "O₂ is taken as no richer than at 1000 K and 1 bar, and all else is at 0 K. With the Fermi level less than 1.02 eV above the valence-band top its energy is below zero, so it would form until it had pushed the Fermi level back.", "The size correction reaches 1.6 eV, so the energy at a charge of +3 is less sure. Each charge's spin was chosen at a k-point that splits degenerate levels, and in PBEsol unless another came close there, so a higher one may be the true one. Only its likeliest places were calculated, so a lower one may have been missed. Only the nearest neighbours are listed, so longer bonds may be left out. HSE06 often makes so wide a gap too narrow, by a few tenths of an eV or, in the widest, by over 2 eV, so levels may lie further from one edge or both than is given, and one just inside the true gap may be missed. The edges' error also passes into the formation energies of charged states, and of those with a shallow or localised carrier.", "The remaining notes are on the crystal's structure and ground state.", "Learned potentials relaxed some other structures of this formula and put them higher, and DFT didn't calculate them, so one may still be lower."]}, "run_times": {"this_property": ["Our DFT code, r²SCAN single point (20 atoms, 36 k-points): 7 s on 4 vCPUs (AMD EPYC 9R45).", "Our DFT code, r²SCAN single point, 4 runs (1 k-point): from 8 s (81 atoms, charged cell) to 17 s (81 atoms, spin-polarised, charged cell) on 16 vCPUs (Intel Xeon), summing to 51 s.", "Our DFT code, HSE06 single point with band energies (20 atoms, 24 k-points, bands at 2 k-points): 57 s on 16 vCPUs (AMD EPYC).", "Our DFT code, r²SCAN single point with band energies (20 atoms, 64 k-points, bands at 4 k-points): 18 s on 4 vCPUs (Intel Xeon 6975P-C).", "Our DFT code, r²SCAN DFPT Γ-point phonons, permittivity and Born charges with their ground state (20 atoms, 36 k-points, 144-point k-mesh for the field's response in a reduced basis): 27 min on 4 vCPUs (Intel Xeon 6975P-C).", "pydefect, finite-size charge corrections, 13 runs: 1 to 3 s each on 4 vCPUs (AMD EPYC), summing to 26 s.", "Its runs, timed or not, include those on the perfect crystal, and any on an element, but not those behind its hull of competing phases."]}}